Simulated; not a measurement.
{"formula": "Na2CuO2", "space_group": "Immm", "property": "relaxed structure and formation energy", "method": {"name": "r²SCAN+U (U = 3 eV on Cu)", "program": "dft", "known_error": "On oxides, oxysalts and halides of mono- and divalent Cu in our tests, each left out of the fit of its elements' energies, it missed measured formation enthalpies by 0.02 eV per atom on average. Its competing phases and elements may have used any of our builds. Put on one zero, their energies agreed within 0.13 meV per atom in nine of ten, but about one magnetic run in fifty ended in another state."}, "notes": ["A learned potential took the relaxation's first steps, and DFT finished it. No distortion of lower symmetry was looked for, except any that an order of spins or orbitals brings, so the crystal may be unstable against one.", "The hull is built from a list of measured and predicted phases of these elements, in the same method. Most of those were relaxed by a learned potential and then loosely by DFT, which in a few left the potential's cell as it was.", "The energies of the metals with a U, and of O₂, F₂ and Cl₂, each have a shift that is fitted to measured formation enthalpies.", "The formation energy is relative to bcc Na, Cu's fitted energy and O₂'s fitted energy.", "The relaxed crystal is itself among the listed phases, one from the Materials Project.", "Its gap is called direct or indirect in the zone of the magnetic cell, which is 4 times as large as the crystal's primitive cell and folds its bands.", "In our tests on ten oxides and oxychlorides of divalent Cu, the gap in r²SCAN with a U missed measured ones by 0.4 eV on average, and was from 1.0 too narrow to 0.4 too wide.", "r²SCAN+U can choose the wrong magnetic order, or give one to a crystal that really has none."], "caution": "Some of these results are doubtful; see the notes after them.", "values": {"formation_energy_eV_per_atom": -1.266, "energy_above_hull_meV_per_atom": 14, "band_gap_eV": 1.52, "gap_is_direct": false, "least_direct_gap_eV": 1.62, "density_g_per_cm3": 3.62, "volume_Å3_per_atom": 12.97, "magnetic_order": "antiferromagnetic", "kind_of_order_is_decided_in_this_method": true, "net_moment_μB_per_formula_unit": 0.0, "dimensions_of_bonding": 3, "is_polar": false, "nearest_neighbours_Å": {"Cu–O": 1.97, "Na–O": 2.3}, "neighbours": {"Na": "4 O at 2.30 Å [NaO₄, with angles of 80, 101 and 152°]", "Cu": "4 O at 1.97 Å [CuO₄ square, angles 83 to 97°]", "O": "2 Cu at 1.97 Å (97° apart) and 4 Na at 2.30 Å"}, "shortest_distances_of_other_pairs_Å": {"Na–Na": 2.94, "Cu–Cu": 2.95, "Na–Cu": 3.07}, "lowest_mixture_of_other_formulas": [{"formula": "Na3CuO3", "space_group": "Cmce", "share_of_atoms": 0.7, "formation_energy_eV_per_atom": -1.318, "structure_is_from": "the Materials Project"}, {"formula": "NaCuO", "space_group": "I4/mmm", "share_of_atoms": 0.3, "formation_energy_eV_per_atom": -1.164, "structure_is_from": "the Materials Project"}], "energy_above_that_mixture_meV_per_atom": 6}, "structure": {"cell": {"a": 2.945, "b": 4.466, "c": 9.857}, "sites": [["Na", "4i", 0, 0, 0.3113], ["Cu", "2a", 0, 0, 0], ["O", "4j", 0.5, 0, 0.1324]], "relaxed_in": "r²SCAN+U (U = 3 eV on Cu)", "before_relaxation": {"source": "a calculated one from the Materials Project", "space_group": "Immm", "cell": {"a": 3.002, "b": 4.527, "c": 9.96}, "sites": [["Na", "4i", 0, 0, 0.3117], ["Cu", "2a", 0, 0, 0], ["O", "4j", 0.5, 0, 0.1325]]}}, "notes_on_the_results": {"notes": ["Through its 4 O, Na shares edges with 4 Na and 1 Cu, and corners with 4 Na (Na–O–Na 80 to 152°) and 6 Cu. Through its 4 O, Cu shares edges with 2 Na and 2 Cu, and corners with 12 Na.", "The crystal lies 14 meV per atom above another structure of this formula, one from the Materials Project in space group Cmc2_1. That structure has a formation energy of −1.280 eV per atom and 12.2 Å³ per atom, and is listed with 10 atoms in its primitive cell. On its own mesh of k-points, that structure's gap is 1.4 eV in r²SCAN+U (a full calculation may find another magnetic order, and a gap that differs by about 1 eV).", "Occupations of the d shells' natural orbitals, out of 1 for each spin, with U = 3 eV on Cu: Cu, majority 1.00 × 3, 0.99, 0.97 and minority 1.00 × 3, 0.96, 0.43.", "The electrons with a U may settle in several states, and this is the lowest that a search found in this cell."]}, "run_times": {"relaxation_and_ground_state": ["The learned potential PET-MAD, first guess at the structure, which DFT may not use (5 atoms): 13 s on 4 vCPUs (AMD EPYC).", "r²SCAN+U single point, 18 runs: from 6 s (5 atoms, 135 k-points, light settings) to 24 s (5 atoms, 1,024 k-points, spin-polarised) on 4 vCPUs (Intel Xeon), summing to 3.9 min.", "r²SCAN+U single point, 7 runs (spin-polarised): from 8 s (20 atoms, 36 k-points, light settings) to 56 s (20 atoms, 256 k-points) on 16 vCPUs (Intel Xeon), summing to 2.2 min.", "r²SCAN+U search for the lowest filling of the orbitals, 2 runs (spin-polarised, light settings): 8 s (5 atoms, 48 k-points) and 16 s (20 atoms, 12 k-points) on 4 vCPUs (Intel Xeon).", "r²SCAN+U relaxation (5 atoms, 320 k-points, spin-polarised, 6 steps): 25 s on 4 vCPUs (Intel Xeon).", "r²SCAN+U relaxation (20 atoms, 36 k-points, spin-polarised, 4 steps): 20 s on 16 vCPUs (Intel Xeon).", "r²SCAN+U single point with band energies, 2 runs (20 atoms, 256 k-points, spin-polarised): 46 s (bands at 29 k-points) and 87 s (bands at 154 k-points) on 16 vCPUs (Intel Xeon).", "Together these used 96 vCPU-minutes."]}}